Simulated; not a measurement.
{"formula": "Hf2Au", "space_group": "I4/mmm", "property": "surface energy and work function", "of": {"face": "(0 0 1)", "termination": "half a plane of Au, with Hf at 1.89 Å beneath it as cut"}, "method": {"name": "r²SCAN on a slab", "program": "dft", "known_error": "In our r²SCAN tests, work functions were 0.2 eV too low on average and up to 0.7 (37 faces of 16 crystals), and five elements' mean surface energies within 21% of measurement; compounds' are untested."}, "notes": ["The surface stress is rough: in our test on one face of a metal, it went from 0.8 to 1.9 N/m with the mesh and the thickness.", "The cut leaves half of one plane on each side, and a face that ends in a whole plane can have very different values.", "The cut breaks 38.4 Hf–Au (2.97 Å), 19.2 Au–Au (3.23 Å) and 9.6 Hf–Hf (3.78 Å) bonds per nm², for the two new faces together.", "The slab is bare and stoichiometric. A learned potential (PET-OMat) chose its cut and starting positions, from which r²SCAN relaxed it. A reconstruction may have been missed, and no other thickness was tried.", "The values leave out spin–orbit coupling."], "values": {"surface_energy_J_per_m2": 1.6, "work_function_eV": 4.52, "tensile_surface_stress_averaged_over_directions_N_per_m": 2.2, "outer_atoms_move_out_from_slab_middle_A": {"Au": -0.21}}, "structure": {"cell": {"a": 3.228, "c": 11.683}, "sites": [["Hf", "4e", 0, 0, 0.338], ["Au", "2a", 0, 0, 0]], "relaxed_in": "r²SCAN", "starting_structure": "a measured one from the Crystallography Open Database", "slab": {"atoms": 18, "thickness_A": 17.5, "surface_cell": {"a": 4.57, "b": 4.57, "gamma": 90.0}}}, "ground_state": {"method": "r²SCAN", "program": "dft", "energy_above_hull_meV_per_atom": 0, "magnetic_order": "none"}, "run_times": {"this_property": ["The learned potential PET-OMat, first guess at the structure, which DFT may not use (3 atoms): 8 s on 4 vCPUs (Intel Xeon).", "The learned potential PET-OMat, screening and relaxations of candidate slabs, 3 runs (at most 112 atoms): from 21 s (1 face) to 73 s (13 faces) on 16 vCPUs, summing to 1.9 min.", "r²SCAN relaxation in a fixed cell, 4 runs (cell with vacuum): from 29 s (18 atoms, 64 k-points, 4 steps) to 95 s (15 atoms, 72 k-points, 5 steps) on 16 vCPUs (AMD EPYC), summing to 4.0 min.", "r²SCAN single point, 4 runs: from 14 s (6 atoms, 12×12×12 k-mesh) to 83 s (15 atoms, 153 k-points, cell with vacuum) on 16 vCPUs, summing to 3.4 min.", "r²SCAN single point, 3 runs: from 42 s (3 atoms, 3,213 k-points) to 73 s (6 atoms, 1,785 k-points) on 4 vCPUs, summing to 3.1 min.", "r²SCAN single point (18 atoms, 119 k-points, cell with vacuum): 4 s on one H100 GPU.", "Together these used 2.7 vCPU-hours and 4 s of an H100.", "These runs were for 4 cuts of its faces together."]}}